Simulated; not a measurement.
{"formula": "Ba2SrO3", "space_group": "Immm", "property": "point defect", "of": {"defect": "Sr vacancy"}, "method": {"name": "HSE06 supercell at one k-point, with the atoms held where r²SCAN left them after a search in PBEsol, and corrected for its size", "program": "VASP 6.6.1, with our DFT code for the band gap and the permittivities, and pydefect 0.10.1 for the correction", "known_error": "This sort of defect wasn't checked systematically, but donors' levels deeper than 0.1 eV were 0.3 eV from measured ones on average, and anion vacancies' 0.5 eV; it binds localised holes less deeply than our study in r²SCAN, by up to 2 eV in the widest gaps."}, "notes": ["Charges from +2 to −2 were calculated, in a supercell of 54 atoms whose images lie 11.4 Å apart. There, at one mean-value k-point, away from Γ, VASP relaxed 17 defect structures with PBEsol, and then, with r²SCAN, the best at each charge that the defect held. A relaxation stops, often at its first step in the second functional, once it is predicted to gain under 4 meV more in the first or 8 meV in the second, and that gain is counted. One that runs out of steps may have up to 50 meV left. The size correction (after Kumagai and Oba) uses a static permittivity of 35 to 44 by axis.", "At a charge of 0 or above, the vacancy's holes can bond the anions around it in many ways. So further starting structures brought those anions together, or moved one towards the empty site. The most promising new structures, if any, were also relaxed in r²SCAN, and count where it finds them clearly lower. A still lower one isn't ruled out.", "Only the nearest neighbours are listed, so longer bonds may be left out.", "The remaining notes are on the crystal's structure and ground state.", "The gap in r²SCAN is typically 20 to 30% too narrow, by our tests."], "caution": "Some of these results are doubtful; see the notes after them.", "values": {"host_band_gap_eV": 3.54, "stable_charges": null, "transition_levels": [{"charges": "0/-1", "above_valence_band_eV": null, "below_conduction_band_eV": null}, {"charges": "-1/-2", "above_valence_band_eV": null, "below_conduction_band_eV": null}]}, "structure": {"cell": {"a": 3.813, "b": 5.417, "c": 11.556}, "sites": [["Ba", "4i", 0, 0, 0.3346], ["Sr", "2a", 0, 0, 0], ["O", "2d", 0.5, 0, 0.5], ["O", "4j", 0.5, 0, 0.154]], "relaxed_in": "r²SCAN", "starting_structure": "a calculated one from the Alexandria database"}, "ground_state": {"method": "r²SCAN", "program": "our DFT code", "energy_above_hull_meV_per_atom": 21, "magnetic_order": "none"}, "notes_on_the_results": {"notes": ["VASP then ran HSE06 on three of the defect's structures and on the perfect cell, with the atoms held. Those are the states that were stable in r²SCAN or might become so, and the hybrid hasn't tested any other charge. The valence-band top is the perfect cell's highest level, moved by r²SCAN's step from its k-point to the true top, and the gap of 3.5 eV is HSE06's by our DFT code.", "As the Fermi level rises through the gap, the defect's charge seems to go from 0 to −1, then −2. (0/−1) isn't settled: at a charge of −1, the study in r²SCAN, with self-interaction taken out, traps its hole, and the hybrid binds it less than that study does, and by under 0.6 eV if at all, on a structure from that study. The charge of 0 may not be stable at all, since the state at a charge of −1 may lie lower. (−1/−2) isn't settled: at a charge of −1, the study in r²SCAN, with self-interaction taken out, traps its hole, and the hybrid binds it less than that study does, and by under 0.6 eV if at all, on a structure from that study. Whatever that state's energy, the charges 0 and −2 cross 0.42 eV above the valence-band top and 3.12 eV below the conduction-band bottom. No positive state was found to be stable in the gap.", "Counting from the valence-band top, the study from r²SCAN's energies, in the same gap, has (0/−1) not settled; (−1/−2) at 0.88 eV. That study's energy at a charge of −1 isn't plain r²SCAN's, whose self-interaction tends to spread a carrier. The trapped hole's energy is taken from its orbital, as calculated in the same structure without that carrier.", "At a charge of −2, its 6 nearest O (at first 2.61 to 2.71 Å away) move about 0.35 Å outwards. At a charge of 0, one O atom nearby moves 1.0 Å, and then has 1 O at 1.53 Å, while one other O atom moves 1.0 Å.", "With self-interaction taken out, the study in r²SCAN traps a hole 0.88 eV from the valence-band top, at a charge of −1. Methods can differ by half an eV or more on such a carrier, even on one structure.", "These further numbers aren't settled. A state at a charge of −1 isn't counted, since a carrier is bound less than in r²SCAN with its self-interaction taken out. If it is counted, then by HSE06's own states, at 0, −1 and −2, (0/−1) lies 0.32 eV above the valence-band top, and (−1/−2) lies 0.53 eV above the valence-band top. The energy of so spread a hole depends on the cell. At its one k-point, the perfect crystal's highest filled level lies 0.03 eV below the valence-band top, and the hole gains up to 0.12 eV by exchange with itself.", "HSE06 often makes so wide a gap too narrow, by a few tenths of an eV or, in the widest, by over 2 eV, so levels may lie further from one edge or both than is given, and one just inside the true gap may be missed.", "Another form of this crystal is 2 meV per atom lower, so this one may be unstable to a distortion that this supercell can't hold."]}, "run_times": {"this_property": ["Our DFT code, r²SCAN single point (6 atoms, 72 k-points): 7 s on 4 vCPUs (AMD EPYC).", "Our DFT code, HSE06 single point (6 atoms, 72 k-points): 13 s on 16 vCPUs (AMD EPYC).", "Our DFT code, r²SCAN single point with band energies (6 atoms, 144 k-points, bands at 4 k-points): 7 s on 4 vCPUs (AMD EPYC).", "Our DFT code, r²SCAN DFPT Γ-point phonons, permittivity and Born charges with their ground state (6 atoms, 128 k-points, further k-points of its own for the field's response): 13 s on 16 vCPUs (AMD EPYC).", "pydefect, finite-size charge corrections, 21 runs: 1 to 4 s each on 4 vCPUs, summing to 50 s.", "Its runs, timed or not, include those on the perfect crystal, and the semilocal search for the defect's structures."]}}